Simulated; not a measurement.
{"formula": "CuRh2Se4", "space_group": "Fd-3m", "property": "phonon-limited electrical resistivity", "method": {"name": "Harmonic phonons and their coupling to the electrons by linear response in r²SCAN, without spin–orbit coupling, and then the Boltzmann equation, whose result our own script scales to the converged plasma energy", "program": "dft", "known_error": "In our tests it gave 0.35 to 1.6 times the measured resistivities of 37 compounds, and typically 0.85 times."}, "notes": ["The mesh of phonons stands for a supercell 15 Å wide. The electrons' smearing of 0.4 eV, with which the phonons were calculated, can hide a weak charge-density wave. For the sums over the Fermi surface, the phonons and their coupling were interpolated onto a much denser mesh.", "In our tests on 20 superconductors, λ in r²SCAN was typically 1.5 times the value inferred from experiment."], "caution": "Some of these results are doubtful; see the notes after them.", "structure": {"origin_choice": 2, "cell": {"a": 10.303}, "sites": [["Cu", "8a", 0.125, 0.125, 0.125], ["Rh", "16d", 0.5, 0.5, 0.5], ["Se", "32e", 0.259, 0.259, 0.259]], "relaxed_in": "r²SCAN", "starting_structure": "a calculated one from the Materials Project"}, "values": {"resistivity_300K_microohm_cm": 220, "resistivity_rise_300K_percent_per_K": 0.36, "resistivity_77K_microohm_cm": 38, "resistivity_of_8nm_wire_along_best_of_three_axes_300K_microohm_cm": 240, "current_weighted_mean_free_path_300K_nm": 1.5, "drude_lifetime_300K_fs": 5.9, "electronic_thermal_conductivity_by_wiedemann_franz_300K_W_per_m_K": 3.4, "plasma_energy_eV": 2.0, "root_mean_square_fermi_speed_1e6_m_per_s": 0.18, "states_of_both_spins_at_fermi_level_per_eV_per_atom": 0.86, "electron_phonon_coupling_lambda": 0.83, "transport_electron_phonon_coupling": 0.83, "phonon_energy_below_which_half_of_the_transport_coupling_lies_meV": 12, "phonon_energy_below_which_half_of_the_resistivity_at_77K_lies_meV": 9.6}, "measured": ["Measured: electron–phonon coupling constant 0.64 (cubic spinel, ceramic, by McMillan's formula, specific heat and Tc)."], "ground_state": {"method": "r²SCAN", "program": "dft", "energy_above_hull_meV_per_atom": 0, "magnetic_order": "none"}, "notes_on_the_results": {"notes": ["The density of states is averaged over much less than 0.1 eV, and a mean over that range differs from it.", "In μΩ cm, the resistivity is 1207 times the transport coupling, λ_tr, over the square of the plasma energy in eV, times 0.96 for how fully 300 K excites the phonons, and times 0.87 for the rest: the current favours the states that scatter least, and the bands change within kT of the Fermi level. The rise with temperature and the value at 77 K are by Ziman's formula, which at 77 K lay 10 to 80% above the full Boltzmann equation in our tests.", "The mean free path is so short that a real crystal's resistivity would begin to saturate, below the value given. The wire is a square one along an edge of the cubic cell, whose walls scatter every electron diffusely. Wires in other directions may differ: in our two tests on cubic metals, they gave up to 7% more in NiAl, and about twice as much in ReO₃.", "The mean free path isn't scaled to the converged plasma energy, and its convergence with the mesh for the Fermi surface wasn't checked. With an eighth of the points on the mesh for the Fermi surface, the resistivity comes out within 1%, and the wire's differs by 14%. The full mesh's density of states is within 3% of the converged one. The phonons' own mesh wasn't refined.", "The Fermi level lies on a narrow peak, where the density of states is 69% above its mean over about 0.2 eV either way. The smeared phonons don't feel that peak, and scattering would wash it out, so λ may be too high."]}, "run_times": {"this_property": ["r²SCAN single point, 2 runs (14 atoms): 9 s (4×4×4 k-mesh) and 22 s (7×7×7 k-mesh) on 4 vCPUs (AMD EPYC).", "r²SCAN relaxation (14 atoms, 5×5×5 k-mesh, 2 steps): 13 s on 4 vCPUs (AMD EPYC).", "r²SCAN DFPT electron–phonon coupling with its ground state, Boltzmann resistivity and Eliashberg equations (14 atoms, 4×4×4 k-mesh, 2×2×2 q-mesh, 12×12×12 fine k- and q-mesh): 90 min on 60 vCPUs (Intel Xeon).", "Together these used 91 vCPU-hours."]}}